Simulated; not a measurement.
{"formula": "Fe2As", "space_group": "P4/nmm", "property": "relaxed structure and ground state", "method": {"name": "r²SCAN+rVV10", "program": "dft", "in_general": "The crystal is relaxed with density functional theory in a plane-wave PAW code, using r²SCAN+rVV10, with spin. That is r²SCAN, a meta-GGA functional, with the nonlocal rVV10 term for dispersion forces. DFT starts from a learned potential's guess (PET-MAD or PET-OMat) where that lies near the starting structure, and from the starting structure too where the guess goes far. A few collinear magnetic orders are tried wherever a moment survives, and the relaxation keeps the starting symmetry unless such an order lowers it. All this is at 0 K, for perfectly ordered crystals, without zero-point energy, spin–orbit coupling or a Hubbard U.", "caveats": ["In our tests, without rVV10, r²SCAN made most magnetic metals' net moments too large, a few by over half. A weak moment can be several times too large, and even a large one may not be real.", "r²SCAN puts the magnetic metals Cr, Fe and Co too low in energy beside many of their compounds, so one that has been made can seem unstable, most of all where that element is among its competing phases. In our tests, the formation energies of CoSb, Co₂P, Zr₂Co, HfCo₂, FeGe, FeSi and Cr₃Si lay about 0.1 to 0.2 eV per atom above measured ones, but those of Pt's alloys with Cr or Fe (CrPt₃, FePt, FePt₃ and Fe₃Pt) lay about as far below."]}, "notes": ["r²SCAN puts the magnetic metals Cr, Fe and Co too low in energy beside many of their compounds, so one that has been made can seem unstable, most of all where that element is among its competing phases. In our tests, the formation energies of CoSb, Co₂P, Zr₂Co, HfCo₂, FeGe, FeSi and Cr₃Si lay about 0.1 to 0.2 eV per atom above measured ones, but those of Pt's alloys with Cr or Fe (CrPt₃, FePt, FePt₃ and Fe₃Pt) lay about as far below.", "In our tests, without rVV10, r²SCAN made most magnetic metals' net moments too large, a few by over half. A weak moment can be several times too large, and even a large one may not be real."], "values": {"volume_Å3_per_atom": 13.78, "density_g_per_cm3": 7.49, "formation_energy_eV_per_atom": -0.044, "cohesive_energy_eV_per_atom": 4.35, "band_gap_eV": 0.0, "magnetic_order": "antiferromagnetic", "net_spin_moment_μB_per_formula_unit": 0.0, "largest_atomic_spin_moment_μB": 2.91}, "structure": {"origin_choice": 2, "cell": {"a": 3.81, "c": 5.697}, "sites": [["Fe", "2a", 0.75, 0.25, 0], ["Fe", "2c", 0.25, 0.25, 0.281], ["As", "2c", 0.25, 0.25, 0.7179]], "relaxed_in": "r²SCAN+rVV10", "starting_structure": "a measured one from the Crystallography Open Database", "before_relaxation": {"space_group": "P4/nmm", "origin_choice": 2, "cell": {"a": 3.627, "c": 5.973}, "sites": [["Fe", "2a", 0.75, 0.25, 0], ["Fe", "2c", 0.25, 0.25, 0.33], ["As", "2c", 0.25, 0.25, 0.735]]}}, "measured": ["Measured at an unlisted temperature: a = 3.627 Å and c = 5.973 Å (Arkiv foer Kemi, Mineralogi och Geologi, B 12, 1, 1935; COD 1011298). Cells that old were often given in kX units, and so may be 0.2% too short. The relaxed volume is 5.2% larger. In the measured cell, the relaxed fractional coordinates put every atom within 0.30 Å of its measured place. One Fe atom's 4 nearest Fe in the measured crystal lie at a mean of 2.68 Å, and in the relaxed one the same atoms lie at a mean of 2.49 Å. Either the calculation or the measurement may be at fault, since published coordinates are often much less sure than the cell."], "notes_on_the_results": {"notes": ["Relaxed Fe₂As: space group P4/nmm, 6 atoms in the primitive cell, 13.78 Å³ per atom, 7.49 g/cm³", "Neighbours: Fe1 has 8 Fe (4 at 2.49 and 4 at 2.69 Å) and 4 As at 2.49 Å [FeAs₄ tetrahedron, angles 100 to 115°]. Fe2 has 4 Fe at 2.49 Å and 5 As (1 at 2.49 and 4 at 2.69 Å) [1 more As at 3.21 Å]. As has 9 Fe (5 at 2.49 and 4 at 2.69 Å).", "DFT ends in this structure both from the starting structure and from a learned potential's guess.", "Formation energy: −0.044 eV per atom, from ferromagnetic bcc Fe (space group Im-3m) and grey As (space group R-3m).", "Magnetism: antiferromagnetic, with no net moment. Spins are parallel out to 2.69 Å, and opposed in all of the Fe2–Fe2 pairs at 3.67 Å and in none of the Fe1–Fe1 pairs at 3.81 Å. The spins form (001) layers 1.6 to 2.5 Å apart, three up and three down. The moments within atomic spheres, whose radii are about 0.4 of each atom's shortest bond and so grow with it, are Fe1 ±2.56, Fe2 ±2.91 μB.", "This is the lowest state found from 16 collinear starts. On the structure relaxed from parallel spins, rougher runs with fewer k-points give the states these energies in meV per Fe, by the share of pairs that are opposed: this order (none of Fe1–Fe2 at 2.51 Å, none of Fe1–Fe1 at 2.67 Å and all of Fe2–Fe2 at 3.66 Å), −0.5; parallel, 0; 1/4 of Fe1–Fe2 at 2.51 Å, 1/4 of Fe1–Fe1 at 2.67 Å and half of Fe2–Fe2 at 3.66 Å, +55; all of Fe1–Fe2 at 2.51 Å, none of Fe1–Fe1 at 2.67 Å and all of Fe2–Fe2 at 3.66 Å, +269. With each relaxed and with the full k-points, this state lies 5.5 meV per Fe below parallel spins. The list leaves out further states, from +60 up.", "Band gap (r²SCAN+rVV10): none, so it is a metal. The density of states at the Fermi level, averaged over about 0.1 eV, is 0.44 per eV per atom."]}, "run_times": {"this_calculation": ["r²SCAN+rVV10 single point, 15 runs: from 5 s (6 atoms, 384 k-points, light settings) to 35 s (6 atoms, 384 k-points, spin-polarised, light settings) on 4 vCPUs, summing to 3.4 min.", "r²SCAN+rVV10 single point, 10 runs (spin-polarised): from 5 s (12 atoms, 192 k-points, light settings) to 33 s (12 atoms, 600 k-points) on 16 vCPUs, summing to 2.0 min.", "r²SCAN+rVV10 relaxation, 9 runs (spin-polarised): from 11 s (12 atoms, 240 k-points, 2 steps) to 1.8 min (24 atoms, 128 k-points, 10 steps) on 16 vCPUs, summing to 5.2 min.", "r²SCAN+rVV10 relaxation (6 atoms, 192 k-points, spin-polarised, 6 steps): 10 s on 4 vCPUs (AMD EPYC).", "r²SCAN+rVV10 single point (6 atoms, 384 k-points, spin-polarised, light settings): 17 s on 4 vCPUs (Intel Xeon).", "r²SCAN+rVV10 single point with band energies (12 atoms, 600 k-points, bands at 126 k-points, spin-polarised): 15 s on 16 vCPUs (AMD EPYC).", "Together these used 2.3 vCPU-hours."]}}